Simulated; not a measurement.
{"formula": "TlGaSe2", "space_group": "C2/c", "property": "the gap in a hybrid whose share of exact exchange follows the crystal's screening", "method": {"name": "a dielectric-dependent hybrid, starting from the crystal as relaxed in r²SCAN+rVV10", "program": "dft", "run_in": "DD-r²SCANH with spin–orbit coupling", "in_general": "DD-r²SCANH is r²SCAN with a share 1/ε∞ of exact exchange at every range. Elements beyond Ni bring spin–orbit coupling, except beside some lanthanides. Zero-point motion, narrowing wide gaps by up to 1 eV, is omitted. Allowing for both, over 39 solids (Riemelmoser et al., 2026, Nat. Commun. 17, 8323) its mean error was 0.1 eV for gaps under 4.5 eV and 0.4 above. HSE06 rivals it only below 2 eV. The DFT code gives the permittivity and the levels, and our own scripts find the band edges among them.", "caveats": ["This hybrid has no fitted number, but its authors chose r²SCAN as its base by agreement with measured band gaps, and this crystal may have been among those compared."]}, "values": {"band_gap_by_DD-r²SCANH_in_eV": 1.91, "excess_of_the_least_direct_gap_over_the_band_gap_by_DD-r²SCANH_in_eV": 0.09, "electronic_permittivity_by_r²SCAN": 7.46}, "structure": {"cell": {"a": 10.753, "b": 10.746, "c": 15.628, "beta": 100.84}, "sites": [["Tl", "8f", 0.0471, 0.2002, 0.391], ["Tl", "8f", 0.2165, 0.4426, 0.119], ["Ga", "8f", 0.0999, 0.1839, 0.6622], ["Ga", "8f", 0.1475, 0.4311, 0.8405], ["Se", "4e", 0, 0.4337, 0.25], ["Se", "4e", 0, 0.9546, 0.25], ["Se", "8f", 0.0499, 0.306, 0.9361], ["Se", "8f", 0.2045, 0.0632, 0.5667], ["Se", "8f", 0.2391, 0.1936, 0.2469]], "relaxed_in": "r²SCAN+rVV10", "starting_structure": "a measured one from the Crystallography Open Database"}, "notes_on_the_results": {"notes": ["The DFT code calculated the crystal as relaxed in r²SCAN+rVV10, with no atom moved, in the dielectric-dependent hybrid DD-r²SCANH, which here is r²SCAN with 13.4% exact exchange at every range.", "That share is the inverse of the electronic permittivity, which by perturbation theory in r²SCAN is 7.46, the mean of the principal values 7.28, 7.29 and 7.82.", "Band gap in DD-r²SCANH, with spin–orbit coupling: 1.91 eV, indirect, from Γ to a point near k = (0, 0.24, 0). At their nearest, the two edges' k-points lie 0.14 Å⁻¹ apart. The least direct gap is 2.00 eV, at a point near k = (0, 0.13, 0). Without the coupling the band gap is 2.16 eV. The change that the coupling makes was found on a coarser k-mesh. Here k is in the reciprocal axes of the conventional cell."]}, "run_times": {"this_calculation": ["r²SCAN DFPT permittivity and Born charges with their ground state (32 atoms, 24 k-points, 75-point k-mesh for the density and further k-points of its own for the field's response): 12 min on 16 vCPUs (AMD EPYC).", "r²SCAN-based global hybrid single point with band energies, 2 runs (32 atoms, bands at 5 k-points): 4.4 min (12 k-points) and 12 min (9 k-points) on 32 vCPUs (AMD EPYC).", "r²SCAN+SOC single point with band energies (32 atoms, 9 k-points, with a search for the band edges over many further k-points): 2.0 min on 16 vCPUs (Intel Xeon).", "r²SCAN-based global hybrid+SOC single point with band energies (32 atoms, 9 k-points, bands at 2 k-points): 77 min on 8 vCPUs (AMD EPYC).", "Together these used 23 vCPU-hours."]}}